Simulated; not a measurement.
{"formula": "CaMg8Rh4", "space_group": "I4/mmm", "property": "orbital make-up of the electronic states", "method": {"name": "r²SCAN, with Löwdin's projections of the states", "program": "our DFT code", "known_error": "In our tests on 61 crystals, our DFT code and VASP agreed within 0.05 eV on a centre and 1 point on a share nine times in ten, but another choice of orbitals often changes a share by 10 to 60% of itself, and typically moves a centre by 0.1 eV, or by 0.3 for an early metal's d and 0.7 for a metal's p."}, "notes": ["Our DFT code projects the states on free atoms' orbitals, made orthogonal by Löwdin's method, and our own script averages over energy, so counts and shares are approximate.", "A shell's centre is the mean energy of the middle 80% of its filled states, over all its element's atoms, and its marks are the means around their 10% and 90% points. Its count includes its share of the bonds, so a formally empty shell has one too.", "Energies are from the Fermi level, and states are counted down to −12 eV. A shell may have gaps between its marks, so its centre is a mean and needn't be a level. Weight in a distant band can pull a mark far out, and the centre too.", "Densities of states are of both spins, and are converged to about 5%, except beside narrow peaks and in dips. Those at the Fermi level are averaged over about 0.1 eV, so beside a steep edge they take in its tail.", "The empty d shell of Ca is projected on for the shares, and not for the counts.", "The d shell of Ca is wide enough to take in part of the neighbours' states, so its weight at the Fermi level can be too high."], "caution": "Some of these results are doubtful; see the notes after them.", "structure": {"cell": {"a": 9.118, "c": 5.77}, "sites": [["Ca", "2a", 0, 0, 0], ["Mg", "8i", 0.3274, 0, 0], ["Mg", "8j", 0.2736, 0.5, 0], ["Rh", "8f", 0.25, 0.25, 0.25]], "relaxed_in": "r²SCAN", "starting_structure": "a calculated one from the Alexandria database"}, "values": {"filled_shells": {"Rh 4d": {"electrons_per_atom": 8.9, "centre_eV": -1.92, "lower_mark_eV": -3.2, "upper_mark_eV": -0.6}}, "states_at_the_fermi_level_per_eV_per_atom": 0.37, "mean_states_per_eV_per_atom_in_ranges_from_the_fermi_level": {"−1.5 to 0 eV": 0.76, "−0.3 to 0 eV": 0.46, "0 to 0.3 eV": 0.38, "0 to 1.5 eV": 0.4}, "shares_at_the_fermi_level_percent": {"Rh 4d": 32, "Ca 3d": 8, "the rest": 61}, "states_at_the_fermi_level_per_eV_per_atom_of_its_element": {"Ca 3d": 0.36, "Rh 4d": 0.38}}, "ground_state": {"method": "r²SCAN", "program": "our DFT code", "energy_above_hull_meV_per_atom": 52, "magnetic_order": "none"}, "notes_on_the_results": {"notes": ["Within 1.5 eV of the Fermi level the density of states, per eV and atom and averaged over about 0.1 eV, is highest (1.60) at the lower end of that range. Within 1.5 eV of the Fermi level it is lowest (0.35) at +0.05 eV.", "The rest of the states lies in shells that aren't named, such as most elements' outer s, or in no orbital, as between the atoms. At the Fermi level it is so large that the named shells are a poor description. Most metals' empty p shells aren't projected on, so their neighbours' counts and shares take in part of that weight."]}, "run_times": {"this_property": ["Our DFT code, r²SCAN single point with density of states, 2 runs (13 atoms, 7×7×7 k-mesh, 14×14×14 k-mesh for the density of states): 38 to 40 s each on 16 vCPUs (Intel Xeon).", "Of these, the runs added for the analysis of the shells (methods run: r²SCAN) used 11 vCPU-minutes.", "Of these, the runs added for the analysis of the Fermi level (methods run: r²SCAN) used 10 vCPU-minutes.", "A calculation may also rest on runs that weren't added for it."]}}